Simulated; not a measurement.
{"formula": "Y5Pb3", "space_group": "P6_3/mcm", "property": "cell", "units": {"volume": "Å³ per atom", "a": "Å", "c": "Å"}, "notes": ["A calculated cell leaves out zero-point and thermal expansion, unless its method names them.", "The starting structure is a calculated one from the Materials Project, with 16 atoms in the primitive cell.", "Each ground state has the lowest of a few collinear magnetic orders, which needn't be the real crystal's.", "A method without structure_from relaxed the crystal itself. Its time sums all of its runs on this crystal, with any search of magnetic orders. A method with structure_from starts from that ground state, whose runs its time leaves out, and so does one with relaxed_again_from, which then relaxes the crystal by its own method. Runs on elements and free atoms, which many crystals share, are mostly left out too. Machines differ, so like runs' times can differ severalfold. K-points are counted before symmetry."], "calculated": {"learned potentials": [{"method": "MACE-MPA-0 (a learned potential that was trained on PBE), at its own relaxed structure and not DFT's", "program": "UPET 0.3.1; MACE 0.3.16; ASE 3.30", "calculation": "a look by learned potentials", "values": {"volume": 29.62}, "vCPU_hours": 0.25, "longest_run": "The learned potentials MACE-MPA-0, PET-MAD, PET-OMat and PET-OMATPES, relaxation in each (36 atoms): 45 s on 4 vCPUs (Intel Xeon)", "time_is_shared_with": ["PET-OMATPES", "PET-OMat"]}, {"method": "PET-OMat (a learned potential that was trained on PBE), at its own relaxed structure and not DFT's", "program": "UPET 0.3.1; MACE 0.3.16; ASE 3.30", "calculation": "a look by learned potentials", "values": {"volume": 29.58}, "vCPU_hours": 0.25, "longest_run": "The learned potentials MACE-MPA-0, PET-MAD, PET-OMat and PET-OMATPES, relaxation in each (36 atoms): 45 s on 4 vCPUs (Intel Xeon)", "time_is_shared_with": ["PET-OMATPES", "MACE-MPA-0"]}, {"method": "PET-OMATPES (a learned potential that was trained on r²SCAN), at its own relaxed structure and not DFT's", "program": "UPET 0.3.1; MACE 0.3.16; ASE 3.30", "calculation": "a look by learned potentials", "values": {"volume": 29.32}, "vCPU_hours": 0.25, "longest_run": "The learned potentials MACE-MPA-0, PET-MAD, PET-OMat and PET-OMATPES, relaxation in each (36 atoms): 45 s on 4 vCPUs (Intel Xeon)", "time_is_shared_with": ["PET-OMat", "MACE-MPA-0"]}], "the local density approximation": [{"method": "LDA", "program": "our DFT code", "values": {"volume": 27.54, "a": 8.863, "c": 6.476}, "magnetic_order": "none", "vCPU_hours": 0.39, "longest_run": "Our DFT code, LDA single point (16 atoms, 96 k-points, spin-polarised, light settings): 26 s on 4 vCPUs (AMD EPYC)"}], "GGAs": [{"method": "BLYP", "program": "our DFT code", "values": {"volume": 30.9, "a": 9.17, "c": 6.789}, "magnetic_order": "none", "vCPU_hours": 0.53, "longest_run": "Our DFT code, BLYP single point (16 atoms, 96 k-points, spin-polarised, light settings): 36 s on 4 vCPUs (AMD EPYC)"}, {"method": "PBE", "program": "VASP 6.6.1", "values": {"volume": 29.66, "a": 9.069, "c": 6.662}, "magnetic_order": "none"}, {"method": "PBE", "program": "our DFT code", "values": {"volume": 29.65, "a": 9.071, "c": 6.658}, "magnetic_order": "none", "vCPU_hours": 0.46, "longest_run": "Our DFT code, PBE single point (16 atoms, 288 k-points): 32 s on 4 vCPUs (AMD EPYC)"}, {"method": "PBEsol", "program": "our DFT code", "values": {"volume": 28.4, "a": 8.949, "c": 6.552}, "magnetic_order": "none", "vCPU_hours": 0.5, "longest_run": "Our DFT code, PBEsol single point (16 atoms, 96 k-points, spin-polarised, light settings): 34 s on 4 vCPUs (AMD EPYC)"}, {"method": "PBEsol", "program": "VASP 6.6.1", "values": {"volume": 28.41, "a": 8.952, "c": 6.549}, "magnetic_order": "none"}, {"method": "revPBE", "program": "our DFT code", "values": {"volume": 30.29, "a": 9.131, "c": 6.712}, "magnetic_order": "none", "vCPU_hours": 0.49, "longest_run": "Our DFT code, revPBE single point (16 atoms, 96 k-points, spin-polarised, light settings): 34 s on 4 vCPUs (AMD EPYC)"}, {"method": "RPBE", "program": "our DFT code", "values": {"volume": 30.53, "a": 9.153, "c": 6.734}, "magnetic_order": "none", "vCPU_hours": 0.54, "longest_run": "Our DFT code, RPBE single point (16 atoms, 96 k-points, spin-polarised, light settings): 36 s on 4 vCPUs (AMD EPYC)"}], "GGAs with dispersion forces": [{"method": "BEEF-vdW", "program": "VASP 6.6.1", "values": {"volume": 29.86, "a": 9.105, "c": 6.655}, "magnetic_order": "none"}, {"method": "optB86b-vdW", "program": "VASP 6.6.1", "values": {"volume": 28.78, "a": 8.989, "c": 6.582}, "magnetic_order": "none"}, {"method": "PBE+D3", "program": "our DFT code", "values": {"volume": 28.55, "a": 8.974, "c": 6.551}, "magnetic_order": "none", "vCPU_hours": 0.47, "longest_run": "Our DFT code, PBE+D3 single point (16 atoms, 96 k-points, spin-polarised, light settings): 30 s on 4 vCPUs (AMD EPYC)"}, {"method": "rev-vdW-DF2", "program": "VASP 6.6.1", "values": {"volume": 28.94, "a": 9.004, "c": 6.595}, "magnetic_order": "none"}, {"method": "revPBE+D3", "program": "our DFT code", "values": {"volume": 28.29, "a": 8.954, "c": 6.518}, "magnetic_order": "none", "vCPU_hours": 0.47, "longest_run": "Our DFT code, revPBE+D3 single point (16 atoms, 288 k-points): 32 s on 4 vCPUs (AMD EPYC)"}, {"method": "rVV10", "program": "VASP 6.6.1", "values": {"volume": 29.95, "a": 9.113, "c": 6.663}, "magnetic_order": "none"}, {"method": "vdW-DF-cx", "program": "VASP 6.6.1", "values": {"volume": 28.48, "a": 8.961, "c": 6.553}, "magnetic_order": "none"}, {"method": "vdW-DF2", "program": "VASP 6.6.1", "values": {"volume": 31.41, "a": 9.24, "c": 6.797}, "magnetic_order": "none"}, {"method": "vdW-DF3-opt2", "program": "VASP 6.6.1", "values": {"volume": 28.81, "a": 8.99, "c": 6.585}, "magnetic_order": "none"}], "meta-GGAs": [{"method": "LAK", "program": "VASP 6.6.1", "values": {"volume": 30.81, "a": 9.173, "c": 6.764}, "magnetic_order": "none"}, {"method": "MS2", "program": "VASP 6.6.1", "values": {"volume": 28.93, "a": 8.997, "c": 6.603}, "magnetic_order": "none"}, {"method": "revTPSS", "program": "VASP 6.6.1", "values": {"volume": 28.87, "a": 9.003, "c": 6.581}, "magnetic_order": "none"}, {"method": "r²SCAN", "program": "our DFT code", "values": {"volume": 29.42, "a": 9.032, "c": 6.662}, "magnetic_order": "ferromagnetic, undecided", "vCPU_hours": 1.9, "longest_run": "Our DFT code, r²SCAN single point (16 atoms, 96 k-points, spin-polarised, light settings): 3.4 min on 4 vCPUs (Intel Xeon)"}, {"method": "r²SCAN", "program": "VASP 6.6.1", "values": {"volume": 29.42, "a": 9.032, "c": 6.662}, "magnetic_order": "ferromagnetic, undecided"}, {"method": "r²SCAN", "program": "ABINIT 10.8.3", "values": {"volume": 29.48, "a": 9.038, "c": 6.666}, "magnetic_order": "ferromagnetic, undecided"}, {"method": "r²SCAN+D3", "program": "our DFT code", "values": {"volume": 28.92, "a": 8.99, "c": 6.612}, "magnetic_order": "ferromagnetic, undecided", "vCPU_hours": 1.7, "longest_run": "Our DFT code, r²SCAN+D3 single point (32 atoms, 48 k-points, spin-polarised, light settings): 2.5 min on 16 vCPUs (AMD EPYC)"}, {"method": "r²SCAN+D4", "program": "our DFT code", "values": {"volume": 29.18, "a": 9.011, "c": 6.638}, "magnetic_order": "ferromagnetic, undecided", "vCPU_hours": 1.3, "longest_run": "Our DFT code, r²SCAN+D4 single point (16 atoms, 96 k-points, spin-polarised, light settings): 1.7 min on 4 vCPUs (AMD EPYC)"}, {"method": "r²SCAN+rVV10", "program": "our DFT code", "values": {"volume": 29.03, "a": 8.999, "c": 6.621}, "magnetic_order": "ferromagnetic, undecided", "vCPU_hours": 1.7, "longest_run": "Our DFT code, r²SCAN+rVV10 single point (32 atoms, 48 k-points, spin-polarised, light settings): 69 s on 16 vCPUs (AMD EPYC)"}, {"method": "SCAN", "program": "VASP 6.6.1", "values": {"volume": 29.12, "a": 8.999, "c": 6.644}, "magnetic_order": "none"}], "hybrid functionals": [{"method": "B3LYP", "program": "our DFT code", "values": {"volume": 30.22, "a": 9.096, "c": 6.749}, "magnetic_order": "none", "vCPU_hours": 7.1, "longest_run": "Our DFT code, B3LYP single point (16 atoms, 36 k-points, spin-polarised): 6.9 min on 16 vCPUs (AMD EPYC)"}, {"method": "HSE06", "program": "our DFT code", "values": {"volume": 29.28, "a": 9.018, "c": 6.652}, "magnetic_order": "none", "vCPU_hours": 5.3, "longest_run": "Our DFT code, HSE06 relaxation (16 atoms, 36 k-points, 4 steps): 4.5 min on 16 vCPUs (AMD EPYC)"}, {"method": "HSE06", "program": "VASP 6.6.1", "values": {"volume": 29.29, "a": 9.019, "c": 6.652}, "magnetic_order": "none"}, {"method": "HSE06+D3", "program": "our DFT code", "values": {"volume": 27.69, "a": 8.876, "c": 6.494}, "magnetic_order": "none", "vCPU_hours": 8.3, "longest_run": "Our DFT code, HSE06+D3 relaxation (16 atoms, 36 k-points, 5 steps): 8.8 min on 16 vCPUs (Intel Xeon)"}, {"method": "HSEsol", "program": "our DFT code", "values": {"volume": 28.45, "a": 8.94, "c": 6.576}, "magnetic_order": "none", "vCPU_hours": 5.8, "longest_run": "Our DFT code, HSEsol relaxation (16 atoms, 36 k-points, 5 steps): 6.1 min on 16 vCPUs (AMD EPYC)"}, {"method": "PBE0", "program": "our DFT code", "values": {"volume": 29.24, "a": 9.016, "c": 6.646}, "magnetic_order": "none", "vCPU_hours": 8.9, "longest_run": "Our DFT code, PBE0 single point (16 atoms, 36 k-points, spin-polarised): 14 min on 16 vCPUs (Intel Xeon)"}, {"method": "r²SCAN0", "program": "our DFT code", "values": {"volume": 29.19, "a": 8.998, "c": 6.66}, "magnetic_order": "none", "vCPU_hours": 7.2, "longest_run": "Our DFT code, r²SCAN0 single point (16 atoms, 36 k-points, spin-polarised): 7.5 min on 16 vCPUs (AMD EPYC)"}, {"method": "r²SCANh", "program": "our DFT code", "values": {"volume": 29.32, "a": 9.018, "c": 6.662}, "magnetic_order": "none", "vCPU_hours": 8.3, "longest_run": "Our DFT code, r²SCANh relaxation (16 atoms, 36 k-points, 4 steps): 8.9 min on 16 vCPUs (Intel Xeon)"}]}, "without_a_value": [{"methods": ["AM05 in VASP"], "why": "Our set-up doesn't run it."}, {"methods": ["optB88-vdW in VASP"], "why": "Our set-up doesn't run it."}, {"methods": ["r²SCAN-L in VASP"], "why": "Our set-up doesn't run it."}, {"methods": ["OFR2 in VASP"], "why": "Our set-up doesn't run it."}]}